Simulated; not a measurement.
{"material": "amorphous SiO₂/largely crystalline HfO₂ with an oxide layer of 75% Ta and 25% Sn", "family": "dipole layers between amorphous silica and largely crystalline hafnia", "design": {"dopant": "Ta", "codopant": "Sn", "share": 25}, "added_cations_1e14_per_cm2": {"Sn": 1.81, "Ta": 5.44}, "method": "Learned potentials made this structure. NEP89 quenched the two films, and PET-MAD relaxed them, and then, with every mass set to 25 u, melted the middle of the stack at 5000 K, held it at 3200 K for 4.5 ps, cooled it to 1400 K in 9 ps and then to 100 K, and relaxed it. r²SCAN at 500 eV (PAW, Γ point, dipole correction) then relaxed it for up to 12 steps, towards 0.12 eV/Å. Atoms tagged 0 stayed where the potentials put them, and those tagged 2 moved as one body. The undoped stacks' and crystalline oxides' values were calculated beforehand in the DFT code, with the same PAW files. A threshold shift is the vacuum step of a blank, which is the same stack with a layer of HfO₂, less this stack's.", "check_against_measurements": "This method missed its check: for six elements, differences between mean shifts were 0.32 V off, where 0.25 was allowed and predicting no change gives 0.44. That supports a large change's direction, and not its size. The other quantities are unchecked. No measured shift was compared for Sn.", "limits": "There is no silicon channel, gate metal or fixed charge, and the layer was put at the interface by hand. The potentials have no explicit long-range electrostatics. PET-MAD's energies favour large dipoles more than r²SCAN's do, so it probably exaggerates differences between layers. The slab's free faces can set its gap. The melt's height is fixed by an assumed volume for each oxide, which the added thickness mostly repeats.", "note": "This is one small glass. Its step scatters from glass to glass by 0.6 to 1.2 V, depending on the layer, so only the mean of many is a prediction. A state's shares are as the DFT code divides it among the atoms, and another division would give other shares.", "zero_of_the_shifts": "The blank only adds HfO₂ to HfO₂, which should shift nothing, yet its vacuum step lies 0.26 ± 0.05 V from that of the stack with no layer, for an unknown cause. So the zero of these shifts is unsure by about that much, and those from the blank were mostly more negative than the measured ones. This layer's mean shift is negative from the blank and positive from the stack with no layer, so the calculation doesn't show which way it moves a threshold.", "threshold_shift_of_all_cells_V": {"mean": -0.155, "standard_error": 0.073, "cells": 118, "mean_from_the_stack_with_no_layer": 0.145}, "r2SCAN": {"vacuum_step_hafnia_less_silica_eV": -0.387, "slab_gap_eV": 2.974, "highest_filled_state_shares": {"Si": 0.0, "O": 0.95, "Hf": 0.05, "Ta": 0.0, "Sn": 0.0}, "lowest_empty_state_shares": {"Si": 0.0, "O": 0.47, "Hf": 0.04, "Ta": 0.26, "Sn": 0.22}, "threshold_shift_V": -1.032, "largest_force_left_eV_per_angstrom": 0.1, "dopants": {"Sn": {"effective_coordination_number": 4.86, "oxygen_bond_angstrom": 2.005, "share_of_its_oxygens_on_Si": 0.1, "share_of_its_oxygens_on_Hf": 0.4}, "Ta": {"effective_coordination_number": 4.86, "oxygen_bond_angstrom": 1.928, "share_of_its_oxygens_on_Si": 0.36, "share_of_its_oxygens_on_Hf": 0.36}}, "Si_O_Si_bridges": 42, "oxygens_on_one_Si": 12, "O_O_bonds": 0}, "structure_from_the_learned_potentials": {"cell_angstrom": [10.5, 10.5, 30.0], "elements": "Si O O Si Si Si Si O O Si Si O Si O O O O O O Si O O Si O O O O Si O Si O Si O O O O O O Si O O O Si O Si O Si Si O Si O Si Si O O Si O O O O O O O Si O Si O O O O O O O O O Hf Hf Hf O O O Hf O Hf O Hf O Hf Hf Hf O O O Hf O O Hf Hf O O Hf Hf O O O Hf O O Hf O O Hf O O O O O Hf Hf O O Hf O O Hf O O Hf Hf O O O O O O O O O O O Hf O O O O Ta O Ta O O O O O O O O O Ta Ta O O Sn O O O O Ta Ta Sn O O", "tags": "000110000011010101110110011001011111011101001111100011011110010010101010121212222212222122112112112121211122111211212122112212222111211211211122111111111111111111111111111", "positions_angstrom": [[0.76, 0.581, 6.068], [4.452, 4.374, 8.234], [8.65, 3.185, 6.957], [0.8, 8.152, 14.574], [9.682, 3.501, 10.519], [4.683, 7.5, 6.767], [5.706, 1.906, 6.16], [0.191, 9.733, 6.775], [2.17, 0.05, 5.415], [8.631, 1.666, 6.368], [7.34, 7.569, 11.006], [3.442, 5.779, 12.675], [9.533, 9.768, 7.917], [10.187, 7.408, 15.564], [4.379, 6.017, 6.154], [0.093, 3.992, 11.819], [1.183, 1.844, 6.993], [1.108, 2.673, 14.101], [8.142, 3.404, 11.072], [7.902, 2.133, 12.069], [5.341, 3.475, 5.896], [5.588, 10.305, 9.705], [3.547, 5.628, 11.088], [3.704, 10.429, 7.67], [3.813, 7.754, 8.123], [3.668, 8.884, 10.56], [8.823, 8.249, 11.087], [9.352, 4.511, 7.561], [2.787, 3.875, 6.257], [10.352, 3.375, 13.324], [4.206, 8.718, 5.777], [3.591, 6.756, 13.944], [10.072, 10.046, 9.407], [6.875, 6.095, 14.807], [6.469, 2.012, 12.736], [4.802, 7.831, 13.732], [7.197, 1.58, 5.618], [6.228, 8.708, 11.493], [3.582, 3.385, 9.284], [7.179, 3.357, 18.802], [8.646, 0.603, 7.61], [3.634, 4.069, 10.748], [1.56, 3.396, 7.204], [2.054, 3.38, 8.75], [3.662, 7.504, 9.708], [8.186, 8.988, 13.499], [9.425, 8.941, 12.435], [2.02, 2.158, 15.345], [2.436, 6.51, 10.206], [7.62, 7.162, 7.916], [9.89, 1.242, 5.375], [4.726, 0.668, 8.7], [5.0, 9.673, 11.093], [4.563, 0.191, 12.261], [8.622, 8.436, 7.913], [9.69, 0.535, 10.626], [7.215, 6.975, 9.496], [3.952, 1.83, 9.561], [2.136, 7.262, 14.373], [9.582, 4.357, 9.157], [0.354, 4.46, 6.926], [10.222, 10.294, 11.974], [4.675, 0.869, 5.441], [4.265, 4.461, 6.61], [10.279, 1.998, 10.246], [3.661, 10.243, 6.045], [4.78, 6.509, 10.433], [8.454, 5.859, 7.332], [7.216, 6.658, 12.34], [5.608, 1.663, 7.777], [4.021, 5.845, 15.218], [6.298, 7.531, 7.029], [1.934, 5.482, 20.782], [6.474, 1.476, 24.623], [7.24, 9.904, 18.523], [5.036, 1.475, 23.097], [5.905, 1.32, 19.259], [10.291, 4.97, 23.093], [6.148, 10.224, 22.81], [8.919, 4.969, 24.561], [3.622, 6.73, 22.618], [10.286, 1.474, 23.094], [2.078, 7.006, 18.648], [5.033, 8.476, 23.103], [3.62, 10.228, 22.615], [7.621, 10.223, 24.195], [8.88, 3.214, 22.61], [3.379, 6.78, 20.543], [7.624, 6.722, 24.195], [7.624, 3.219, 24.193], [1.666, 9.803, 18.075], [4.8, 10.067, 19.052], [3.662, 8.48, 24.575], [3.486, 6.316, 17.221], [4.719, 2.973, 18.981], [8.874, 6.724, 22.611], [3.471, 10.313, 20.545], [8.663, 10.153, 20.518], [1.222, 8.475, 24.622], [9.958, 4.747, 20.617], [2.371, 6.724, 24.2], [8.631, 3.141, 20.442], [6.157, 3.223, 22.802], [10.092, 1.395, 20.824], [2.399, 1.286, 19.558], [1.014, 5.162, 19.14], [0.907, 3.222, 22.802], [6.48, 4.971, 24.623], [0.502, 1.196, 18.727], [3.076, 4.728, 18.44], [6.897, 8.533, 15.764], [2.373, 3.222, 24.196], [5.32, 5.119, 17.213], [2.218, 8.661, 20.614], [0.9, 6.724, 22.809], [9.36, 2.378, 18.59], [0.898, 10.225, 22.809], [8.591, 6.564, 20.46], [2.369, 10.226, 24.199], [8.914, 8.474, 24.566], [7.134, 6.646, 18.998], [6.054, 8.399, 19.355], [3.664, 1.475, 24.571], [3.629, 3.221, 22.614], [5.889, 4.976, 19.256], [6.149, 6.725, 22.812], [1.227, 4.972, 24.622], [10.285, 8.475, 23.095], [5.04, 4.972, 23.098], [9.891, 9.988, 18.935], [1.334, 5.5, 16.712], [10.02, 8.443, 20.979], [8.87, 10.225, 22.608], [4.806, 5.306, 20.881], [4.837, 1.245, 21.002], [6.474, 8.474, 24.625], [7.458, 4.852, 20.728], [4.632, 6.956, 18.82], [1.222, 1.478, 24.624], [7.478, 1.334, 20.526], [0.704, 8.402, 19.307], [10.043, 6.732, 18.97], [3.668, 4.973, 24.567], [8.914, 1.469, 24.568], [3.089, 1.03, 14.738], [3.053, 2.738, 18.092], [6.457, 1.559, 17.276], [2.677, 10.077, 16.513], [8.735, 1.107, 16.31], [0.116, 8.11, 13.131], [9.096, 2.34, 13.208], [10.07, 4.661, 14.313], [1.242, 1.384, 16.606], [1.205, 3.187, 18.639], [3.723, 1.02, 17.276], [8.139, 0.827, 11.099], [4.787, 8.454, 20.988], [6.727, 7.724, 13.967], [4.954, 1.39, 13.76], [1.269, 9.522, 15.247], [4.738, 3.202, 14.273], [7.194, 10.333, 16.448], [7.516, 8.458, 20.733], [9.15, 4.57, 17.105], [5.879, 0.404, 14.936], [7.313, 3.482, 15.564], [10.196, 5.548, 15.946], [8.068, 2.729, 17.09], [5.684, 4.575, 15.341], [3.543, 8.442, 16.6], [2.83, 3.284, 16.207]]}, "structure_after_r2SCAN": {"cell_angstrom": [10.5, 10.5, 30.0], "elements": "Si O O Si Si Si Si O O Si Si O Si O O O O O O Si O O Si O O O O Si O Si O Si O O O O O O Si O O O Si O Si O Si Si O Si O Si Si O O Si O O O O O O O Si O Si O O O O O O O O O Hf Hf Hf O O O Hf O Hf O Hf O Hf Hf Hf O O O Hf O O Hf Hf O O Hf Hf O O O Hf O O Hf O O Hf O O O O O Hf Hf O O Hf O O Hf O O Hf Hf O O O O O O O O O O O Hf O O O O Ta O Ta O O O O O O O O O Ta Ta O O Sn O O O O Ta Ta Sn O O", "tags": "000110000011010101110110011001011111011101001111100011011110010010101010121212222212222122112112112121211122111211212122112212222111211211211122111111111111111111111111111", "positions_angstrom": [[0.76, 0.581, 6.068], [4.452, 4.374, 8.234], [8.65, 3.185, 6.957], [0.808, 7.966, 14.552], [9.691, 3.446, 10.496], [4.683, 7.5, 6.767], [5.706, 1.906, 6.16], [0.191, 9.733, 6.775], [2.17, 0.05, 5.415], [8.631, 1.666, 6.368], [7.354, 7.504, 10.98], [3.405, 5.708, 12.617], [9.533, 9.768, 7.917], [10.207, 7.244, 15.555], [4.379, 6.017, 6.154], [0.129, 3.896, 11.79], [1.183, 1.844, 6.993], [1.138, 2.495, 14.052], [8.156, 3.324, 11.057], [7.923, 2.034, 12.037], [5.341, 3.475, 5.896], [5.58, 10.261, 9.672], [3.528, 5.582, 11.042], [3.704, 10.429, 7.67], [3.813, 7.754, 8.123], [3.658, 8.827, 10.546], [8.844, 8.159, 11.064], [9.352, 4.511, 7.561], [2.787, 3.875, 6.257], [10.401, 3.237, 13.282], [4.206, 8.718, 5.777], [3.594, 6.601, 13.931], [10.114, 9.994, 9.394], [6.893, 5.882, 14.715], [6.505, 1.875, 12.718], [4.807, 7.675, 13.719], [7.197, 1.58, 5.618], [6.241, 8.641, 11.452], [3.586, 3.366, 9.27], [7.192, 3.076, 18.654], [8.646, 0.603, 7.61], [3.636, 4.024, 10.735], [1.56, 3.396, 7.204], [2.054, 3.38, 8.75], [3.638, 7.458, 9.69], [8.201, 8.829, 13.483], [9.447, 8.83, 12.422], [2.059, 1.924, 15.275], [2.413, 6.457, 10.16], [7.62, 7.162, 7.916], [9.89, 1.242, 5.375], [4.726, 0.668, 8.7], [5.008, 9.592, 11.044], [4.551, 0.099, 12.202], [8.622, 8.436, 7.913], [9.712, 0.466, 10.618], [7.202, 6.936, 9.47], [3.945, 1.813, 9.555], [2.126, 7.046, 14.378], [9.582, 4.357, 9.157], [0.354, 4.46, 6.926], [10.217, 10.202, 11.966], [4.675, 0.869, 5.441], [4.265, 4.461, 6.61], [10.278, 1.938, 10.211], [3.661, 10.243, 6.045], [4.761, 6.463, 10.399], [8.454, 5.859, 7.332], [7.212, 6.54, 12.266], [5.608, 1.663, 7.777], [4.048, 5.608, 15.125], [6.298, 7.531, 7.029], [1.876, 5.149, 20.67], [6.439, 1.095, 24.487], [7.232, 9.568, 18.416], [5.001, 1.094, 22.962], [5.849, 0.947, 19.121], [10.256, 4.589, 22.957], [6.113, 9.842, 22.675], [8.884, 4.588, 24.426], [3.587, 6.349, 22.482], [10.251, 1.093, 22.959], [2.06, 6.674, 18.531], [4.998, 8.095, 22.967], [3.585, 9.847, 22.479], [7.586, 9.842, 24.06], [8.845, 2.833, 22.474], [3.348, 6.413, 20.424], [7.589, 6.341, 24.06], [7.59, 2.838, 24.058], [1.685, 9.486, 17.986], [4.768, 9.684, 18.905], [3.628, 8.099, 24.439], [3.466, 5.984, 17.125], [4.725, 2.651, 18.893], [8.839, 6.343, 22.475], [3.454, 9.918, 20.42], [8.623, 9.797, 20.38], [1.187, 8.094, 24.487], [9.912, 4.408, 20.475], [2.336, 6.343, 24.064], [8.586, 2.803, 20.323], [6.122, 2.842, 22.666], [10.073, 1.023, 20.693], [2.407, 0.948, 19.466], [0.979, 4.824, 19.031], [0.873, 2.841, 22.666], [6.445, 4.59, 24.487], [0.497, 0.874, 18.684], [3.062, 4.42, 18.369], [6.943, 8.258, 15.74], [2.338, 2.841, 24.061], [5.296, 4.794, 17.11], [2.167, 8.303, 20.5], [0.865, 6.343, 22.674], [9.369, 2.061, 18.483], [0.863, 9.844, 22.673], [8.57, 6.214, 20.327], [2.334, 9.844, 24.063], [8.88, 8.093, 24.43], [7.127, 6.289, 18.872], [6.04, 8.038, 19.222], [3.629, 1.094, 24.436], [3.594, 2.84, 22.478], [5.862, 4.632, 19.152], [6.114, 6.344, 22.676], [1.192, 4.591, 24.487], [10.25, 8.094, 22.959], [5.005, 4.591, 22.963], [9.882, 9.652, 18.809], [1.32, 5.197, 16.609], [9.973, 8.055, 20.827], [8.836, 9.844, 22.473], [4.767, 4.942, 20.759], [4.816, 0.852, 20.86], [6.44, 8.092, 24.49], [7.414, 4.505, 20.63], [4.617, 6.6, 18.709], [1.187, 1.097, 24.488], [7.452, 0.991, 20.357], [0.679, 8.059, 19.177], [10.01, 6.391, 18.794], [3.633, 4.592, 24.432], [8.879, 1.088, 24.432], [3.138, 0.823, 14.655], [3.044, 2.434, 18.022], [6.505, 1.257, 17.175], [2.726, 9.794, 16.462], [8.779, 0.84, 16.177], [0.143, 7.985, 13.096], [9.142, 2.213, 13.147], [10.1, 4.511, 14.271], [1.302, 1.141, 16.537], [1.207, 2.857, 18.591], [3.773, 0.744, 17.206], [8.154, 0.745, 11.042], [4.755, 8.091, 20.849], [6.732, 7.534, 13.924], [4.995, 1.185, 13.734], [1.315, 9.344, 15.176], [4.744, 2.997, 14.212], [7.264, 10.065, 16.361], [7.476, 8.106, 20.61], [9.181, 4.259, 17.03], [5.941, 0.114, 14.834], [7.327, 3.233, 15.463], [10.166, 5.361, 15.923], [8.102, 2.461, 16.989], [5.725, 4.347, 15.248], [3.55, 8.138, 16.512], [2.872, 3.037, 16.153]]}, "run_times": ["melt and quench of 2 cells with the learned potential PET-MAD, 64 runs (171 atoms): 2,475 to 5,397 s each on 4 vCPUs (AMD EPYC, Intel Xeon).", "r²SCAN relaxation, 128 runs (171 atoms): 139 to 2,448 s each on 16 vCPUs (AMD EPYC, Intel Xeon).", "HSE06 single point, 4 runs (171 atoms): 484 to 1,053 s each on 16 vCPUs (AMD EPYC, Intel Xeon)."]}